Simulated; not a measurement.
{"title": "On amorphous Al₂O₃ with 7.2 F per nm², one Al atom takes 3 Cl in exchange for the surface's halide", "sort": "ligand exchange", "process": "A model of a step in thermal atomic layer etching. Materials and reagents are varied systematically, so this pair needn't be a known or workable etch.", "surface": "amorphous Al₂O₃ with 7.2 F per nm². The reacting atom is one of the top Al atoms, chosen for its bonds to F. It starts with 2 O and 2 F as neighbours, of which 1 F is terminal.", "notation": "Each energy is that of its equation's right side less the left, so it's negative where energy is released. What isn't in square brackets is a gas.", "series": [{"series": "On fluorides and fluorinated surfaces, a metal atom takes 3 Cl in exchange for the surface's halide", "what_changes": "the surface", "here": "amorphous Al₂O₃ with 7.2 F per nm²"}, {"series": "On surfaces of Al₂O₃ that end in a halide, a metal atom takes 3 Cl in exchange for the surface's halide", "what_changes": "the face or the site", "here": "amorphous Al₂O₃ with 7.2 F per nm²"}, {"series": "On amorphous Al₂O₃ with 7.2 F per nm², one Al atom takes 3 of an anionic ligand in exchange for the surface's halide", "what_changes": "the ligand", "here": "Cl"}, {"series": "On amorphous Al₂O₃ with 7.2 F per nm², one Al atom takes one Cl after another", "what_changes": "their number", "here": 3}, {"series": "On fluorides and fluorinated surfaces, a metal atom takes as many Cl as its valence", "what_changes": "the surface", "here": "amorphous Al₂O₃ with 7.2 F per nm²"}], "method": {"slab": "The slab was cut from a glass that the learned potential PET-MAD-S 1.6 quenched from the melt, and that r²SCAN+rVV10 relaxed to zero stress. Its lower part is held, and carries three split water molecules. That potential placed the water, and annealed the slab, and r²SCAN+rVV10 then chose among several forms. The top's F atoms took the places of the hydroxyls from four split water molecules. A search with that potential then led to a lower form of its top, which DFT confirmed and relaxed. For this record DFT relaxed all but the 52 held atoms of the slab's 103 (Al₃₆H₆O₅₃F₈), in a periodic cell of 10.36 by 10.70 Å at 90° (1.11 nm²) that is 30 Å high.", "dft": "Plane-wave PAW DFT in our DFT code, with a cutoff of 570 eV (around which the plane waves fade out), the Γ point alone, Gaussian smearing of 0.02 eV and a dipole correction. Each gas is one molecule in a box, at the same cutoff. Structures were converged on r²SCAN+rVV10's own forces, to 0.03 eV/Å unless a doubt says otherwise, by our optimiser, in which a learned potential only chooses the next point. Each energy is then a single point with a search for lower electronic states, magnetic ones included. The values in HSE06-D3(BJ), rev-vdW-DF2, RPBE and ωB97M-V are such single points on r²SCAN+rVV10's structures, and not those methods' own minima or saddles. RPBE has no dispersion term, so can put a state that dispersion binds, as it does a large adsorbed molecule, far too high.", "search": "Each changed surface was searched with the potential PET-MAD-S 1.6, learned from r²SCAN without spin, with D3(BJ) added, in 432 to 576 relaxations from random starts, short hot dynamics, ligands placed anew and hops of anions. Only forms in which every ligand is whole and bonded to the reacting atom, and no other metal atom has moved by over 1.6 Å, were counted. Those counts include a deeper search, from new starts and with more moves of anions, for the surface with 2 Cl on its Al atom and 2 F fewer, the surface with 3 Cl on its Al atom and 3 F fewer and the surface without its Al atom and 3 F. More starts were then made from these states' forms and their relatives' (with other ligands, or more or fewer, on this slab or a like one), and most were first relaxed and ranked with a second learned potential. Such a start led DFT to the given form of [the surface with 3 Cl on its Al atom and 3 F fewer]. This record's counts and times leave out that ranking, and the starts that weren't kept. Molecules' shapes and spins were searched with the learned potential OrbMol-v2. DFT relaxed the lowest one or few of each, and its own lowest is given. A lower form may exist."}, "known_errors": ["This sort missed our check against the temperatures at which chlorosilanes and TiCl₄ begin to etch fluoride powders, which tests only an order. Over 17 cases, the energy of an atom's whole removal from one flat face in r²SCAN+rVV10 put 28 of 38 like pairs (74%) in the measured order, where the mark was 75% and chance gives 50%. Those cases rest on seven slabs, and no other ligand or sort of surface was tested.", "A search with twice the effort and another seed led DFT to a form of one of the changed surfaces over 0.1 eV lower in 11 of 46 repeated cases (by up to 1.33 eV). Those repeats were made without any deeper search. On halides, slabs with 1.5 to 2.1 times the atoms changed 12 cases' energies by 0.076 eV on average (2.1% of their mean size), and by at most 0.22. VASP, on the same structures and where it found the same total moments, changed 26 cases' energies by 0.035 eV on average (1.3% of their mean size), and by at most 0.18. A finer k-mesh changed 24 cases' energies by 0.007 eV on average (0.2% of their mean size), and by at most 0.08.", "With two or more ligands on the atom, one search alone can miss a far lower form. ", "Molecules and crystals passed our check of the changes between like cases, against measured or tabulated enthalpies, which include the vibrations that these energies lack. r²SCAN+rVV10's mean errors, with their shares of the enthalpies' mean size, were 0.17 eV (5%) for 19 sublimations of halides, 0.10 eV (9%) for 13 gaseous dimers and adducts, 0.31 eV (33%) for 9 gas reactions that each exchange two to four F for Cl (half of it from InF₃ alone) and 0.33 eV (35%) for 4 reactions that form gaseous acetylacetonates. In the first two groups its values mostly lie above the enthalpies. On r²SCAN+rVV10's structures the four shares were 4, 8, 50 and 52% in HSE06-D3(BJ); 11, 10, 39 and 46% in rev-vdW-DF2; 43, 42, 41 and 53% in RPBE; 4, 5, 35 and 24% in ωB97M-V.", "Energies are electronic ones, extrapolated to no smearing, with no zero-point, thermal or entropy terms and no spin–orbit coupling. They hold for this slab and coverage, and the slab's size wasn't varied for this case.", "These are differences between minima. No barrier was calculated, nor any decomposition of the ligands, and each gas is the one written molecule, though some would condense or form larger ones."], "doubts": ["This is one patch of 1.1 nm² of one glass, whose sites differ from each other and from other patches'."], "values": [{"quantity": "energy to take up the last ligand from its acid", "definition": "[the surface with 2 Cl on its Al atom and 2 F fewer] + HCl → [the surface with 3 Cl on its Al atom and 3 F fewer] + HF", "eV": {"r²SCAN+rVV10": 0.79, "HSE06-D3(BJ)": 0.7, "rev-vdW-DF2": 0.73, "RPBE": 0.81, "ωB97M-V": 0.67}, "agreement": "The 4 methods with dispersion agree on the sign, and span 0.12 eV, or 15% of r²SCAN+rVV10's value. RPBE, without dispersion, has the same sign as r²SCAN+rVV10."}, {"quantity": "energy for the atom to leave with its ligands", "definition": "[the surface with 3 Cl on its Al atom and 3 F fewer] → [the surface without its Al atom and 3 F] + AlCl₃", "eV": {"r²SCAN+rVV10": 2.56, "HSE06-D3(BJ)": 2.64, "rev-vdW-DF2": 2.18, "RPBE": 1.03, "ωB97M-V": 2.58}, "agreement": "The 4 methods with dispersion agree on the sign, and span 0.46 eV, or 18% of r²SCAN+rVV10's value. RPBE, without dispersion, has the same sign as r²SCAN+rVV10."}, {"quantity": "energy for the atom to leave as its plain halide", "definition": "[the starting surface] → [the surface without its Al atom and 3 F] + AlF₃", "eV": {"r²SCAN+rVV10": 3.32, "HSE06-D3(BJ)": 3.21, "rev-vdW-DF2": 2.76, "RPBE": 1.75, "ωB97M-V": 3.16}, "agreement": "The 4 methods with dispersion agree on the sign, and span 0.56 eV, or 17% of r²SCAN+rVV10's value. RPBE, without dispersion, has the same sign as r²SCAN+rVV10."}, {"quantity": "energy of the whole removal from this site", "definition": "[the starting surface] + 3 HCl → [the surface without its Al atom and 3 F] + AlCl₃ + 3 HF", "eV": {"r²SCAN+rVV10": 3.99, "HSE06-D3(BJ)": 3.68, "rev-vdW-DF2": 3.48, "RPBE": 2.37, "ωB97M-V": 3.81}, "agreement": "The 4 methods with dispersion agree on the sign, and span 0.51 eV, or 13% of r²SCAN+rVV10's value. RPBE, without dispersion, has the same sign as r²SCAN+rVV10."}, {"quantity": "dimerisation energy of the product", "definition": "2 AlCl₃ → (AlCl₃)₂", "eV": {"r²SCAN+rVV10": -1.44, "HSE06-D3(BJ)": -1.43, "rev-vdW-DF2": -1.26, "RPBE": -0.91, "ωB97M-V": -1.37}, "agreement": "The 4 methods with dispersion agree on the sign, and span 0.18 eV, or 12% of r²SCAN+rVV10's value. RPBE, without dispersion, has the same sign as r²SCAN+rVV10."}, {"quantity": "energy to take up the last ligand from another reagent", "definition": "[the surface with 2 Cl on its Al atom and 2 F fewer] + SiCl₄ → [the surface with 3 Cl on its Al atom and 3 F fewer] + SiFCl₃", "eV": {"r²SCAN+rVV10": 0.25, "HSE06-D3(BJ)": 0.26, "rev-vdW-DF2": 0.25, "RPBE": 0.35, "ωB97M-V": 0.15}, "agreement": "The 4 methods with dispersion agree on the sign, and span 0.11 eV, or 44% of r²SCAN+rVV10's value. RPBE, without dispersion, has the same sign as r²SCAN+rVV10."}, {"quantity": "energy of the whole removal from this site by that reagent", "definition": "[the starting surface] + 3 SiCl₄ → [the surface without its Al atom and 3 F] + AlCl₃ + 3 SiFCl₃", "eV": {"r²SCAN+rVV10": 2.36, "HSE06-D3(BJ)": 2.38, "rev-vdW-DF2": 2.04, "RPBE": 0.99, "ωB97M-V": 2.25}, "agreement": "The 4 methods with dispersion agree on the sign, and span 0.34 eV, or 14% of r²SCAN+rVV10's value. RPBE, without dispersion, has the same sign as r²SCAN+rVV10."}], "notes": ["In the search for the surface with 2 Cl on its Al atom and 2 F fewer, the learned potential met a form 0.19 eV below its own lowest, in which a ligand was no longer bonded to the reacting atom, and which DFT didn't calculate. That form was passed over, so the state may be metastable.", "In the search for the surface with 3 Cl on its Al atom and 3 F fewer, DFT met a form 0.47 eV lower in which a ligand was no longer bonded to the reacting atom. That form was passed over, so the state may be metastable.", "With 3 Cl, the Al atom has moved 2.5 Å from its site."], "states": {"about": "All of these are r²SCAN+rVV10's, unless a key names another method. An atom's number is its place in the cell, and a bonded neighbour is any atom within about 1.3 times the sum of the covalent radii. A slab's gap and edges are those of the whole thin slab at its k-points, surface states and underside included, so they aren't the material's own. Where a molecule has no bound empty level, its LUMO is a state of its box. The dipole is the whole cell's, and is positive where its positive end is on top. Numbers differ from state to state. Positions are those of the reacting atom, its ligands and their bonded neighbours, or of the atoms around a vacancy, with the vacuum along +z.", "each": [{"state": "the starting surface", "formula": "Al₃₆H₆O₅₃F₈", "bonded_neighbours_Å": {"Al84": "F101 1.64, F100 1.75, O86 1.78, O87 1.80"}, "bonds_that_tie_it_to_the_surface_Å": {"Al84": [1.75, 1.78, 1.8]}, "bader_charges_e": {"Al84": 2.6}, "gap_eV": {"r²SCAN+rVV10": 4.63, "HSE06-D3(BJ)": 5.66}, "band_edges_from_the_vacuum_eV": {"r²SCAN+rVV10": {"highest_filled": -8.27, "lowest_empty": -3.63}, "HSE06-D3(BJ)": {"highest_filled": -9.13, "lowest_empty": -3.47}}, "dipole_e_Å": -1.2, "positions_Å": "Al84 7.92 0.13 15.73; O86 7.71 1.89 15.75; O87 6.61 -0.63 14.77; F100 9.49 0.29 14.96; F101 8.12 -0.68 17.14"}, {"state": "the surface with 2 Cl on its Al atom and 2 F fewer", "formula": "Al₃₆H₆O₅₃Cl₂F₆", "other_starts_relaxed_by_dft_lie_higher_by_eV": [0.08, 0.15, 0.15], "bonded_neighbours_Å": {"Al84": "O86 1.79, O87 1.82, Cl103 2.08, Cl102 2.16"}, "bonds_that_tie_it_to_the_surface_Å": {"Al84": [1.79, 1.82]}, "ligands'_bonds_to_metal_atoms_Å": ["Cl: Cl102–Al84 2.16", "Cl: Cl103–Al84 2.08"], "rise_from_its_starting_place_Å": 0.47, "bader_charges_e": {"Al84": 2.53, "Cl102": -0.82, "Cl103": -0.82, "sum over the ligands": -1.65}, "gap_eV": {"r²SCAN+rVV10": 4.38, "HSE06-D3(BJ)": 5.21}, "dipole_e_Å": -1.42}, {"state": "the surface with 3 Cl on its Al atom and 3 F fewer", "formula": "Al₃₆H₆O₅₃Cl₃F₅", "other_starts_relaxed_by_dft_lie_higher_by_eV": [0.43, 0.52, 0.65, 0.95, 1.1], "bonded_neighbours_Å": {"Al84": "O87 1.81, Cl102 2.09, Cl103 2.10, Cl101 2.26"}, "bonds_that_tie_it_to_the_surface_Å": {"Al84": [1.81]}, "ligands'_bonds_to_metal_atoms_Å": ["Cl: Cl101–Al73 2.34, Cl101–Al84 2.26", "Cl: Cl102–Al84 2.09", "Cl: Cl103–Al84 2.10"], "rise_from_its_starting_place_Å": 0.92, "bader_charges_e": {"Al84": 2.5, "Cl101": -0.83, "Cl102": -0.82, "Cl103": -0.82, "sum over the ligands": -2.46}, "gap_eV": {"r²SCAN+rVV10": 4.25, "HSE06-D3(BJ)": 5.2}, "band_edges_from_the_vacuum_eV": {"r²SCAN+rVV10": {"highest_filled": -8.28, "lowest_empty": -4.03}, "HSE06-D3(BJ)": {"highest_filled": -9.06, "lowest_empty": -3.85}}, "dipole_e_Å": -1.42, "positions_Å": "Al73 2.92 -2.32 14.75; Al84 5.91 -1.07 16.65; O87 6.36 -0.90 14.91; Cl101 3.92 -2.13 16.86; Cl102 7.22 -2.25 17.77; Cl103 5.60 0.90 17.31"}, {"state": "HCl", "formula": "HCl", "bonded_neighbours_Å": {"H1": "Cl2 1.28"}, "bader_charges_e": {"H1": 0.29, "Cl2": -0.29}}, {"state": "HF", "formula": "HF", "bonded_neighbours_Å": {"H1": "F2 0.92"}, "bader_charges_e": {"H1": 0.72, "F2": -0.72}}, {"state": "the surface without its Al atom and 3 F", "formula": "Al₃₅H₆O₅₃F₅", "other_starts_relaxed_by_dft_lie_higher_by_eV": [0.28, 0.71], "bonded_neighbours_Å": {"O84": "Al82 1.69, Al75 1.70", "Al82": "O74 1.68, O84 1.69, O53 1.78, O85 1.92", "Al72": "O74 1.68, O78 1.76, O70 1.80, O59 1.88", "O85": "Al60 1.76, Al51 1.79, Al82 1.92", "Al63": "O77 1.72, O52 1.79, O66 1.80, O48 1.81", "Al60": "O67 1.76, O85 1.76, O47 1.77, O48 1.79", "Al62": "O80 1.75, O67 1.79, O53 1.79, O69 1.83", "Al51": "O85 1.79, O38 1.80, O64 1.82, O59 1.85"}, "gap_eV": {"r²SCAN+rVV10": 4.07, "HSE06-D3(BJ)": 5.1}, "dipole_e_Å": -1.22, "positions_Å": "Al51 5.98 -0.50 11.75; Al60 8.16 1.92 12.06; Al62 6.11 3.45 13.72; Al63 11.06 1.40 13.57; Al72 7.09 -2.19 13.90; Al82 6.81 0.66 14.44; O84 8.17 1.27 15.23; O85 7.17 0.56 12.56"}, {"state": "AlCl₃", "formula": "AlCl₃", "bonded_neighbours_Å": {"Al1": "Cl3 2.07, Cl2 2.07, Cl4 2.07"}, "bader_charges_e": {"Al1": 2.44, "Cl2": -0.81, "Cl3": -0.81, "Cl4": -0.81}, "homo_lumo_gap_eV": {"r²SCAN+rVV10": 6.52, "HSE06-D3(BJ)": 7.15}, "positions_Å": "Al1 7.82 7.93 7.70; Cl2 9.74 7.46 7.12; Cl3 6.27 7.79 6.35; Cl4 7.44 8.53 9.64"}, {"state": "AlF₃", "formula": "AlF₃", "bonded_neighbours_Å": {"Al1": "F4 1.63, F3 1.63, F2 1.63"}, "bader_charges_e": {"Al1": 2.6, "F4": -0.87}}, {"state": "(AlCl₃)₂", "formula": "Al₂Cl₆", "other_starts_relaxed_by_dft_lie_higher_by_eV": [0.0], "bonded_neighbours_Å": {"Al1": "Cl3 2.07, Cl2 2.07, Cl4 2.26, Cl7 2.26", "Al5": "Cl8 2.07, Cl6 2.07, Cl7 2.26, Cl4 2.26"}, "bader_charges_e": {"Al1": 2.47, "Al5": 2.47, "Cl8": -0.81}}, {"state": "SiCl₄", "formula": "SiCl₄", "bonded_neighbours_Å": {"Si1": "Cl3 2.02, Cl2 2.02, Cl5 2.02, Cl4 2.02"}, "bader_charges_e": {"Si1": 3.03, "Cl5": -0.76}}, {"state": "SiFCl₃", "formula": "SiCl₃F", "bonded_neighbours_Å": {"Si1": "F2 1.57, Cl3 2.01, Cl4 2.01, Cl5 2.01"}, "bader_charges_e": {"Si1": 3.14, "F2": -0.86, "Cl5": -0.76}}]}, "run_times": ["r²SCAN+rVV10 relaxation in our DFT code, with the learned potential PET-MAD choosing the steps, 18 runs (99 to 103 atoms): 32 to 143 s each on 16 vCPUs (AMD EPYC, AMD EPYC 9755, Intel Xeon, Intel Xeon 6975P-C).", "r²SCAN+rVV10 single point in our DFT code, with a search for lower electronic states, 18 runs (99 to 103 atoms): 38 to 120 s each on 16 vCPUs (AMD EPYC, AMD EPYC 9755, Intel Xeon).", "search for low forms with the learned potential PET-MAD and D3(BJ), 9 runs (99 to 103 atoms): 1,004 to 3,803 s each on 16 vCPUs (AMD EPYC, Intel Xeon).", "search for low forms with the learned potential PET-MAD and D3(BJ) (103 atoms): 2,153 s on 32 vCPUs (Intel Xeon).", "rev-vdW-DF2 single point in our DFT code, with a search for lower electronic states, 5 runs (99 to 103 atoms): 43 to 75 s each on 16 vCPUs (AMD EPYC, AMD EPYC 9755, Intel Xeon).", "RPBE single point in our DFT code, with a search for lower electronic states, 5 runs (99 to 103 atoms): 20 to 44 s each on 16 vCPUs (AMD EPYC, AMD EPYC 9755).", "HSE06-D3(BJ) single point in our DFT code, with a search for lower electronic states, 3 runs (99 to 103 atoms): 12 to 14 s each on one H200.", "ωB97M-V single point in our DFT code, with a search for lower electronic states, 3 runs (99 to 103 atoms): 21 to 26 s each on one H200.", "HSE06-D3(BJ) single point in our DFT code, with a search for lower electronic states (103 atoms): 14 s on one H100.", "ωB97M-V single point in our DFT code, with a search for lower electronic states (103 atoms): 23 s on one H100.", "search for a molecule's low forms with the learned potential OrbMol-v2, 7 runs (2 to 7 atoms): 9 to 23 s each on 8 vCPUs (AMD EPYC).", "r²SCAN+rVV10 relaxation of a molecule in our DFT code, with the learned potential OrbMol-v2 choosing the steps, 8 runs (2 to 8 atoms): 12 to 18 s each on 16 vCPUs (AMD EPYC).", "r²SCAN+rVV10 single point of a molecule in our DFT code, with a search for lower electronic states, 8 runs (2 to 8 atoms): 29 to 50 s each on 8 vCPUs (AMD EPYC).", "rev-vdW-DF2 single point of a molecule in our DFT code, with a search for lower electronic states, 7 runs (2 to 8 atoms): 18 to 28 s each on 8 vCPUs (AMD EPYC).", "RPBE single point of a molecule in our DFT code, with a search for lower electronic states, 7 runs (2 to 8 atoms): 9 to 16 s each on 8 vCPUs (AMD EPYC).", "HSE06-D3(BJ) single point of a molecule in our DFT code, with a search for lower electronic states, 6 runs (2 to 5 atoms): 17 to 28 s each on 8 vCPUs (AMD EPYC).", "ωB97M-V single point of a molecule in our DFT code, with a search for lower electronic states, 6 runs (2 to 5 atoms): 54 to 99 s each on 8 vCPUs (AMD EPYC).", "HSE06-D3(BJ) single point in our DFT code, with a search for lower electronic states (99 atoms): 328 s on 16 vCPUs (Intel Xeon).", "ωB97M-V single point in our DFT code, with a search for lower electronic states (99 atoms): 531 s on 16 vCPUs (Intel Xeon).", "HSE06-D3(BJ) single point of a molecule in our DFT code, with a search for lower electronic states (8 atoms): 11 s on one H200.", "ωB97M-V single point of a molecule in our DFT code, with a search for lower electronic states (8 atoms): 18 s on one H200."]}